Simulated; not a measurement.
{"series": "Ga on the As site of GaAs in a stack of Al₂O₃ on As-terminated GaAs(001), by its depth at interface 2, the lower As-terminated (001) face of GaAs under Al₂O₃", "what_changes": "its depth, and with it the local bonds and strain, and the potential of any built-in field, which in a glass is an accident of this small cell", "about": "These values are gathered from the members' own records, and the series may have further members that aren't given here. A pair of members is compared in the methods that have both. The methods disagree on it if two put it in opposite orders, each by more than any stated margin, and it's otherwise too close to tell if one is within that margin. Signs are counted likewise. A percentage is null where the mean size is within the margin. Agreement between methods doesn't show that they're right.", "quantities": [{"quantity": "the level +2/+1, in eV over the valence edge of GaAs", "methods_and_checks": ["Plane-wave PAW DFT, with waves that fade out about a cutoff of 510 eV and end at 561, the one k-point (¼, ¼, ¼) and 0.01 eV of Gaussian smearing. The meta-GGA r²SCAN and the screened hybrid HSE06 each relaxed all the atoms, at a fixed lattice. Each cell is a periodic stack of 200 to 350 atoms or so, and a charge's images are corrected for in a model of layered dielectrics. Each charge has the lowest form that a search found near that site with the charge kept at the defect. Where a level lies outside the stack's gap, one of its charges is only metastable, and may lie several eV over a form that gives its carrier to the bands. A layer's band edges are calculated apart, in the same functional on a k-mesh, and lined up by the potential at its inner atoms. They are the bulk material's, and lack a thin layer's confinement, though a monolayer's are those of the lone sheet. A crystal's have r²SCAN's shift from spin–orbit coupling, which nothing else has, and a glass's lie in the tails of its bands. Against 10 measured levels of dangling bonds at Si and SiC under SiO₂, HSE06 was 0.58 eV off on average (28% of the gap). That failed our check, as it did no better between like cases than predicting no change. On Si its +1/0 levels were on average 0.31 eV too low (28%), and its 0/−1 levels 0.13 eV too high (12%). On SiC those of a C adatom over a second-layer C, which may not be the measured centre, were 2.01 eV too high (62%). Against 46 measured levels of main-group defects in bulk crystals, placed in the middle of such stacks' channels, HSE06 gave a value for 43, and was 0.13 eV off on average (7% of the gap). That missed our marks, but beat predicting no change between like cases. Against 24 measured levels of transition metals placed likewise, HSE06 was 0.18 eV off on average (13% of the gap). That passed our check. Against 9 measured levels in insulators, which are less surely assigned, HSE06 gave a value for 7, and was 0.54 eV off on average (8% of the insulator's calculated gap), mostly too low. That missed our marks, but beat predicting no change between like cases. Against 36 measured valence offsets at insulators, HSE06 was 0.73 eV off on average (36% of their size), mostly too low. That missed our marks, but beat predicting no change between like cases. HSE06's isotropic hyperfine couplings were a median of 22% from 9 measured ones. That missed our marks, but beat predicting no change between like cases. On Al₂O₃ on As-terminated GaAs(001): Its faces' As was allowed to bond to the film's metal but not to O, which sets a large dipole. Eight As atoms there are threefold. In HSE06 the film's bands, and probably its defects' levels with them, lie 1.0 eV lower against the channel than on a cation-terminated (001) face, and the barrier for electrons is 0.4 eV in place of 1.4. Measured barriers are nearer the latter."], "members": [{"member": "1.5 Å into the GaAs from interface 2, the lower As-terminated (001) face of GaAs under Al₂O₃ (at As1, which was bonded to two Ga, one Al and one As)", "note": "In HSE06 these two charges are never the lowest together. In HSE06 these atoms have left their sites in the clean stack, by up to 2.4 Å: in charge +2, Ga243 and Ga9; in charge +1 and 0, Ga243. The energies and levels of such a charge include that rearrangement. A cell of twice the area moves HSE06's energy of charge +2 by +0.17 eV, so the values aren't converged to better than that.", "HSE06": 0.3, "HISS": 0.5, "TASK": -0.07, "r²SCAN": -0.05}, {"member": "9.4 Å into the GaAs from interface 2, the lower As-terminated (001) face of GaAs under Al₂O₃ (at As50, which was bonded to four Ga)", "note": "A cell of twice the area moves HSE06's energy of charge +2 by +0.28 eV, +1 by +0.24 eV, 0 by +0.23 eV and −1 by +0.16 eV, so the values aren't converged to better than that.", "HSE06": -0.24, "HISS": -0.17, "TASK": -0.44}], "agreement": {"margin": 0.05, "HISS against HSE06": {"on_each_member's_sign": {"agree": 2, "disagree": 0}, "on_each_pair's_order": {"agree": 1, "disagree": 0}, "mean_difference": 0.135, "mean_absolute_difference_as_percent_of_the_mean_size": 50.0, "mean_absolute_difference_in_changes_between_members_as_percent_of_their_mean_size": 24.1}, "TASK against HSE06": {"on_each_member's_sign": {"agree": 1, "disagree": 1}, "on_each_pair's_order": {"agree": 1, "disagree": 0}, "mean_difference": -0.285, "mean_absolute_difference_as_percent_of_the_mean_size": 105.6, "mean_absolute_difference_in_changes_between_members_as_percent_of_their_mean_size": 31.5}}}, {"quantity": "the level +1/0, in eV over the valence edge of GaAs", "methods_and_checks": ["Plane-wave PAW DFT, with waves that fade out about a cutoff of 510 eV and end at 561, the one k-point (¼, ¼, ¼) and 0.01 eV of Gaussian smearing. The meta-GGA r²SCAN and the screened hybrid HSE06 each relaxed all the atoms, at a fixed lattice. Each cell is a periodic stack of 200 to 350 atoms or so, and a charge's images are corrected for in a model of layered dielectrics. Each charge has the lowest form that a search found near that site with the charge kept at the defect. Where a level lies outside the stack's gap, one of its charges is only metastable, and may lie several eV over a form that gives its carrier to the bands. A layer's band edges are calculated apart, in the same functional on a k-mesh, and lined up by the potential at its inner atoms. They are the bulk material's, and lack a thin layer's confinement, though a monolayer's are those of the lone sheet. A crystal's have r²SCAN's shift from spin–orbit coupling, which nothing else has, and a glass's lie in the tails of its bands. Against 10 measured levels of dangling bonds at Si and SiC under SiO₂, HSE06 was 0.58 eV off on average (28% of the gap). That failed our check, as it did no better between like cases than predicting no change. On Si its +1/0 levels were on average 0.31 eV too low (28%), and its 0/−1 levels 0.13 eV too high (12%). On SiC those of a C adatom over a second-layer C, which may not be the measured centre, were 2.01 eV too high (62%). Against 46 measured levels of main-group defects in bulk crystals, placed in the middle of such stacks' channels, HSE06 gave a value for 43, and was 0.13 eV off on average (7% of the gap). That missed our marks, but beat predicting no change between like cases. Against 24 measured levels of transition metals placed likewise, HSE06 was 0.18 eV off on average (13% of the gap). That passed our check. Against 9 measured levels in insulators, which are less surely assigned, HSE06 gave a value for 7, and was 0.54 eV off on average (8% of the insulator's calculated gap), mostly too low. That missed our marks, but beat predicting no change between like cases. Against 36 measured valence offsets at insulators, HSE06 was 0.73 eV off on average (36% of their size), mostly too low. That missed our marks, but beat predicting no change between like cases. HSE06's isotropic hyperfine couplings were a median of 22% from 9 measured ones. That missed our marks, but beat predicting no change between like cases. On Al₂O₃ on As-terminated GaAs(001): Its faces' As was allowed to bond to the film's metal but not to O, which sets a large dipole. Eight As atoms there are threefold. In HSE06 the film's bands, and probably its defects' levels with them, lie 1.0 eV lower against the channel than on a cation-terminated (001) face, and the barrier for electrons is 0.4 eV in place of 1.4. Measured barriers are nearer the latter."], "members": [{"member": "1.5 Å into the GaAs from interface 2, the lower As-terminated (001) face of GaAs under Al₂O₃ (at As1, which was bonded to two Ga, one Al and one As)", "note": "In HSE06 these two charges are never the lowest together. In HSE06 these atoms have left their sites in the clean stack, by up to 2.4 Å: in charge +2, Ga243 and Ga9; in charge +1 and 0, Ga243. The energies and levels of such a charge include that rearrangement. A cell of twice the area moves HSE06's energy of charge +2 by +0.17 eV, so the values aren't converged to better than that.", "HSE06": 0.25, "HISS": 0.36, "TASK": 0.09, "r²SCAN": 0.07}, {"member": "6.5 Å into the GaAs from interface 2, the lower As-terminated (001) face of GaAs under Al₂O₃ (at As34, which was bonded to four Ga)", "note": "In charge +1 the atoms ended in different forms in HSE06 and r²SCAN, so part of their difference is one of structure. A cell of twice the area moves HSE06's energy of charge +1 by +0.19 eV and 0 by +0.20 eV, so the values aren't converged to better than that.", "HSE06": -0.04, "HISS": 0.08, "TASK": -0.15, "r²SCAN": -0.59}, {"member": "9.4 Å into the GaAs from interface 2, the lower As-terminated (001) face of GaAs under Al₂O₃ (at As50, which was bonded to four Ga)", "note": "A cell of twice the area moves HSE06's energy of charge +2 by +0.28 eV, +1 by +0.24 eV, 0 by +0.23 eV and −1 by +0.16 eV, so the values aren't converged to better than that.", "HSE06": -0.02, "HISS": 0.1, "TASK": -0.14, "r²SCAN": -0.18}], "agreement": {"margin": 0.05, "HISS against HSE06": {"on_each_member's_sign": {"agree": 1, "disagree": 0, "too_close_to_tell": 2}, "on_each_pair's_order": {"agree": 2, "disagree": 0, "too_close_to_tell": 1}, "mean_difference": 0.117, "mean_absolute_difference_as_percent_of_the_mean_size": 112.9, "mean_absolute_difference_in_changes_between_members_as_percent_of_their_mean_size": 3.4}, "TASK against HSE06": {"on_each_member's_sign": {"agree": 1, "disagree": 0, "too_close_to_tell": 2}, "on_each_pair's_order": {"agree": 2, "disagree": 0, "too_close_to_tell": 1}, "mean_difference": -0.13, "mean_absolute_difference_as_percent_of_the_mean_size": 125.8, "mean_absolute_difference_in_changes_between_members_as_percent_of_their_mean_size": 17.2}, "r²SCAN against HSE06": {"on_each_member's_sign": {"agree": 1, "disagree": 0, "too_close_to_tell": 2}, "on_each_pair's_order": {"agree": 2, "disagree": 0, "too_close_to_tell": 1}, "mean_difference": -0.297, "mean_absolute_difference_as_percent_of_the_mean_size": 287.1, "mean_absolute_difference_in_changes_between_members_as_percent_of_their_mean_size": 134.5}}}, {"quantity": "the level 0/−1, in eV over the valence edge of GaAs", "methods_and_checks": ["Plane-wave PAW DFT, with waves that fade out about a cutoff of 510 eV and end at 561, the one k-point (¼, ¼, ¼) and 0.01 eV of Gaussian smearing. The meta-GGA r²SCAN and the screened hybrid HSE06 each relaxed all the atoms, at a fixed lattice. Each cell is a periodic stack of 200 to 350 atoms or so, and a charge's images are corrected for in a model of layered dielectrics. Each charge has the lowest form that a search found near that site with the charge kept at the defect. Where a level lies outside the stack's gap, one of its charges is only metastable, and may lie several eV over a form that gives its carrier to the bands. A layer's band edges are calculated apart, in the same functional on a k-mesh, and lined up by the potential at its inner atoms. They are the bulk material's, and lack a thin layer's confinement, though a monolayer's are those of the lone sheet. A crystal's have r²SCAN's shift from spin–orbit coupling, which nothing else has, and a glass's lie in the tails of its bands. Against 10 measured levels of dangling bonds at Si and SiC under SiO₂, HSE06 was 0.58 eV off on average (28% of the gap). That failed our check, as it did no better between like cases than predicting no change. On Si its +1/0 levels were on average 0.31 eV too low (28%), and its 0/−1 levels 0.13 eV too high (12%). On SiC those of a C adatom over a second-layer C, which may not be the measured centre, were 2.01 eV too high (62%). Against 46 measured levels of main-group defects in bulk crystals, placed in the middle of such stacks' channels, HSE06 gave a value for 43, and was 0.13 eV off on average (7% of the gap). That missed our marks, but beat predicting no change between like cases. Against 24 measured levels of transition metals placed likewise, HSE06 was 0.18 eV off on average (13% of the gap). That passed our check. Against 9 measured levels in insulators, which are less surely assigned, HSE06 gave a value for 7, and was 0.54 eV off on average (8% of the insulator's calculated gap), mostly too low. That missed our marks, but beat predicting no change between like cases. Against 36 measured valence offsets at insulators, HSE06 was 0.73 eV off on average (36% of their size), mostly too low. That missed our marks, but beat predicting no change between like cases. HSE06's isotropic hyperfine couplings were a median of 22% from 9 measured ones. That missed our marks, but beat predicting no change between like cases. On Al₂O₃ on As-terminated GaAs(001): Its faces' As was allowed to bond to the film's metal but not to O, which sets a large dipole. Eight As atoms there are threefold. In HSE06 the film's bands, and probably its defects' levels with them, lie 1.0 eV lower against the channel than on a cation-terminated (001) face, and the barrier for electrons is 0.4 eV in place of 1.4. Measured barriers are nearer the latter."], "members": [{"member": "1.5 Å into the GaAs from interface 2, the lower As-terminated (001) face of GaAs under Al₂O₃ (at As1, which was bonded to two Ga, one Al and one As)", "note": "In HSE06 these atoms have left their sites in the clean stack, by up to 2.4 Å: in charge +2, Ga243 and Ga9; in charge +1 and 0, Ga243. The energies and levels of such a charge include that rearrangement. A cell of twice the area moves HSE06's energy of charge +2 by +0.17 eV, so the values aren't converged to better than that.", "HSE06": 0.68, "HISS": 0.83, "TASK": 0.27, "r²SCAN": 0.36}, {"member": "3.4 Å into the GaAs from interface 2, the lower As-terminated (001) face of GaAs under Al₂O₃ (at As20, which was bonded to four Ga)", "note": "A cell of twice the area moves HSE06's energy of charge 0 by +0.26 eV, so the values aren't converged to better than that.", "HSE06": 0.51, "HISS": 0.62, "TASK": 0.35, "r²SCAN": 0.25}, {"member": "6.5 Å into the GaAs from interface 2, the lower As-terminated (001) face of GaAs under Al₂O₃ (at As34, which was bonded to four Ga)", "note": "In charge +1 the atoms ended in different forms in HSE06 and r²SCAN, so part of their difference is one of structure. A cell of twice the area moves HSE06's energy of charge +1 by +0.19 eV and 0 by +0.20 eV, so the values aren't converged to better than that.", "HSE06": 0.46, "HISS": 0.59, "TASK": 0.31, "r²SCAN": 0.22}, {"member": "9.4 Å into the GaAs from interface 2, the lower As-terminated (001) face of GaAs under Al₂O₃ (at As50, which was bonded to four Ga)", "note": "A cell of twice the area moves HSE06's energy of charge +2 by +0.28 eV, +1 by +0.24 eV, 0 by +0.23 eV and −1 by +0.16 eV, so the values aren't converged to better than that.", "HSE06": 0.41, "HISS": 0.57, "TASK": 0.25, "r²SCAN": 0.17}], "agreement": {"margin": 0.05, "HISS against HSE06": {"on_each_member's_sign": {"agree": 4, "disagree": 0}, "on_each_pair's_order": {"agree": 3, "disagree": 0, "too_close_to_tell": 3}, "mean_difference": 0.137, "mean_absolute_difference_as_percent_of_the_mean_size": 26.7, "mean_absolute_difference_in_changes_between_members_as_percent_of_their_mean_size": 19.8}, "TASK against HSE06": {"on_each_member's_sign": {"agree": 4, "disagree": 0}, "on_each_pair's_order": {"agree": 1, "disagree": 1, "too_close_to_tell": 4}, "mean_difference": -0.22, "mean_absolute_difference_as_percent_of_the_mean_size": 42.7, "mean_absolute_difference_in_changes_between_members_as_percent_of_their_mean_size": 90.7}, "r²SCAN against HSE06": {"on_each_member's_sign": {"agree": 4, "disagree": 0}, "on_each_pair's_order": {"agree": 4, "disagree": 0, "too_close_to_tell": 2}, "mean_difference": -0.265, "mean_absolute_difference_as_percent_of_the_mean_size": 51.5, "mean_absolute_difference_in_changes_between_members_as_percent_of_their_mean_size": 30.2}}}, {"quantity": "the level −1/−2, in eV over the valence edge of GaAs", "methods_and_checks": ["Plane-wave PAW DFT, with waves that fade out about a cutoff of 510 eV and end at 561, the one k-point (¼, ¼, ¼) and 0.01 eV of Gaussian smearing. The meta-GGA r²SCAN and the screened hybrid HSE06 each relaxed all the atoms, at a fixed lattice. Each cell is a periodic stack of 200 to 350 atoms or so, and a charge's images are corrected for in a model of layered dielectrics. Each charge has the lowest form that a search found near that site with the charge kept at the defect. Where a level lies outside the stack's gap, one of its charges is only metastable, and may lie several eV over a form that gives its carrier to the bands. A layer's band edges are calculated apart, in the same functional on a k-mesh, and lined up by the potential at its inner atoms. They are the bulk material's, and lack a thin layer's confinement, though a monolayer's are those of the lone sheet. A crystal's have r²SCAN's shift from spin–orbit coupling, which nothing else has, and a glass's lie in the tails of its bands. Against 10 measured levels of dangling bonds at Si and SiC under SiO₂, HSE06 was 0.58 eV off on average (28% of the gap). That failed our check, as it did no better between like cases than predicting no change. On Si its +1/0 levels were on average 0.31 eV too low (28%), and its 0/−1 levels 0.13 eV too high (12%). On SiC those of a C adatom over a second-layer C, which may not be the measured centre, were 2.01 eV too high (62%). Against 46 measured levels of main-group defects in bulk crystals, placed in the middle of such stacks' channels, HSE06 gave a value for 43, and was 0.13 eV off on average (7% of the gap). That missed our marks, but beat predicting no change between like cases. Against 24 measured levels of transition metals placed likewise, HSE06 was 0.18 eV off on average (13% of the gap). That passed our check. Against 9 measured levels in insulators, which are less surely assigned, HSE06 gave a value for 7, and was 0.54 eV off on average (8% of the insulator's calculated gap), mostly too low. That missed our marks, but beat predicting no change between like cases. Against 36 measured valence offsets at insulators, HSE06 was 0.73 eV off on average (36% of their size), mostly too low. That missed our marks, but beat predicting no change between like cases. HSE06's isotropic hyperfine couplings were a median of 22% from 9 measured ones. That missed our marks, but beat predicting no change between like cases. On Al₂O₃ on As-terminated GaAs(001): Its faces' As was allowed to bond to the film's metal but not to O, which sets a large dipole. Eight As atoms there are threefold. In HSE06 the film's bands, and probably its defects' levels with them, lie 1.0 eV lower against the channel than on a cation-terminated (001) face, and the barrier for electrons is 0.4 eV in place of 1.4. Measured barriers are nearer the latter."], "members": [{"member": "1.5 Å into the GaAs from interface 2, the lower As-terminated (001) face of GaAs under Al₂O₃ (at As1, which was bonded to two Ga, one Al and one As)", "note": "In HSE06 these atoms have left their sites in the clean stack, by up to 2.4 Å: in charge +2, Ga243 and Ga9; in charge +1 and 0, Ga243. The energies and levels of such a charge include that rearrangement. A cell of twice the area moves HSE06's energy of charge +2 by +0.17 eV, so the values aren't converged to better than that.", "HSE06": 0.87, "HISS": 1.04, "TASK": 0.83, "r²SCAN": 0.65}, {"member": "3.4 Å into the GaAs from interface 2, the lower As-terminated (001) face of GaAs under Al₂O₃ (at As20, which was bonded to four Ga)", "note": "A cell of twice the area moves HSE06's energy of charge 0 by +0.26 eV, so the values aren't converged to better than that.", "HSE06": 0.82, "HISS": 0.99, "TASK": 0.74, "r²SCAN": 0.59}, {"member": "6.5 Å into the GaAs from interface 2, the lower As-terminated (001) face of GaAs under Al₂O₃ (at As34, which was bonded to four Ga)", "note": "In charge +1 the atoms ended in different forms in HSE06 and r²SCAN, so part of their difference is one of structure. A cell of twice the area moves HSE06's energy of charge +1 by +0.19 eV and 0 by +0.20 eV, so the values aren't converged to better than that.", "HSE06": 0.8, "HISS": 0.96, "TASK": 0.74, "r²SCAN": 0.58}, {"member": "9.4 Å into the GaAs from interface 2, the lower As-terminated (001) face of GaAs under Al₂O₃ (at As50, which was bonded to four Ga)", "note": "A cell of twice the area moves HSE06's energy of charge +2 by +0.28 eV, +1 by +0.24 eV, 0 by +0.23 eV and −1 by +0.16 eV, so the values aren't converged to better than that.", "HSE06": 0.73, "HISS": 0.89, "TASK": 0.65, "r²SCAN": 0.52}], "agreement": {"margin": 0.05, "HISS against HSE06": {"on_each_member's_sign": {"agree": 4, "disagree": 0}, "on_each_pair's_order": {"agree": 4, "disagree": 0, "too_close_to_tell": 2}, "mean_difference": 0.165, "mean_absolute_difference_as_percent_of_the_mean_size": 20.5, "mean_absolute_difference_in_changes_between_members_as_percent_of_their_mean_size": 9.1}, "TASK against HSE06": {"on_each_member's_sign": {"agree": 4, "disagree": 0}, "on_each_pair's_order": {"agree": 4, "disagree": 0, "too_close_to_tell": 2}, "mean_difference": -0.065, "mean_absolute_difference_as_percent_of_the_mean_size": 8.1, "mean_absolute_difference_in_changes_between_members_as_percent_of_their_mean_size": 31.8}, "r²SCAN against HSE06": {"on_each_member's_sign": {"agree": 4, "disagree": 0}, "on_each_pair's_order": {"agree": 4, "disagree": 0, "too_close_to_tell": 2}, "mean_difference": -0.22, "mean_absolute_difference_as_percent_of_the_mean_size": 27.3, "mean_absolute_difference_in_changes_between_members_as_percent_of_their_mean_size": 13.6}}}, {"quantity": "the formation energy of charge +2, in eV, with atoms exchanged with their elements and the Fermi level at the valence edge of GaAs", "methods_and_checks": ["Plane-wave PAW DFT, with waves that fade out about a cutoff of 510 eV and end at 561, the one k-point (¼, ¼, ¼) and 0.01 eV of Gaussian smearing. The meta-GGA r²SCAN and the screened hybrid HSE06 each relaxed all the atoms, at a fixed lattice. Each cell is a periodic stack of 200 to 350 atoms or so, and a charge's images are corrected for in a model of layered dielectrics. Each charge has the lowest form that a search found near that site with the charge kept at the defect. Where a level lies outside the stack's gap, one of its charges is only metastable, and may lie several eV over a form that gives its carrier to the bands. A layer's band edges are calculated apart, in the same functional on a k-mesh, and lined up by the potential at its inner atoms. They are the bulk material's, and lack a thin layer's confinement, though a monolayer's are those of the lone sheet. A crystal's have r²SCAN's shift from spin–orbit coupling, which nothing else has, and a glass's lie in the tails of its bands. Against 10 measured levels of dangling bonds at Si and SiC under SiO₂, HSE06 was 0.58 eV off on average (28% of the gap). That failed our check, as it did no better between like cases than predicting no change. On Si its +1/0 levels were on average 0.31 eV too low (28%), and its 0/−1 levels 0.13 eV too high (12%). On SiC those of a C adatom over a second-layer C, which may not be the measured centre, were 2.01 eV too high (62%). Against 46 measured levels of main-group defects in bulk crystals, placed in the middle of such stacks' channels, HSE06 gave a value for 43, and was 0.13 eV off on average (7% of the gap). That missed our marks, but beat predicting no change between like cases. Against 24 measured levels of transition metals placed likewise, HSE06 was 0.18 eV off on average (13% of the gap). That passed our check. Against 9 measured levels in insulators, which are less surely assigned, HSE06 gave a value for 7, and was 0.54 eV off on average (8% of the insulator's calculated gap), mostly too low. That missed our marks, but beat predicting no change between like cases. Against 36 measured valence offsets at insulators, HSE06 was 0.73 eV off on average (36% of their size), mostly too low. That missed our marks, but beat predicting no change between like cases. HSE06's isotropic hyperfine couplings were a median of 22% from 9 measured ones. That missed our marks, but beat predicting no change between like cases. On Al₂O₃ on As-terminated GaAs(001): Its faces' As was allowed to bond to the film's metal but not to O, which sets a large dipole. Eight As atoms there are threefold. In HSE06 the film's bands, and probably its defects' levels with them, lie 1.0 eV lower against the channel than on a cation-terminated (001) face, and the barrier for electrons is 0.4 eV in place of 1.4. Measured barriers are nearer the latter."], "members": [{"member": "1.5 Å into the GaAs from interface 2, the lower As-terminated (001) face of GaAs under Al₂O₃ (at As1, which was bonded to two Ga, one Al and one As)", "note": "In HSE06 these atoms have left their sites in the clean stack, by up to 2.4 Å: in charge +2, Ga243 and Ga9; in charge +1 and 0, Ga243. The energies and levels of such a charge include that rearrangement. A cell of twice the area moves HSE06's energy of charge +2 by +0.17 eV, so the values aren't converged to better than that.", "HSE06": 0.61, "HISS": 0.32, "r²SCAN": 1.14}, {"member": "9.4 Å into the GaAs from interface 2, the lower As-terminated (001) face of GaAs under Al₂O₃ (at As50, which was bonded to four Ga)", "note": "A cell of twice the area moves HSE06's energy of charge +2 by +0.28 eV, +1 by +0.24 eV, 0 by +0.23 eV and −1 by +0.16 eV, so the values aren't converged to better than that.", "HSE06": 2.79, "HISS": 2.82}], "agreement": {"margin": 0.05, "all methods": {"on_each_member's_sign": {"agree": 2, "disagree": 0}, "on_each_pair's_order": {"agree": 1, "disagree": 0}}, "HISS against HSE06": {"on_each_member's_sign": {"agree": 2, "disagree": 0}, "on_each_pair's_order": {"agree": 1, "disagree": 0}, "mean_difference": -0.13, "mean_absolute_difference_as_percent_of_the_mean_size": 9.4, "mean_absolute_difference_in_changes_between_members_as_percent_of_their_mean_size": 14.7}}}, {"quantity": "the formation energy of charge +1, in eV, with atoms exchanged with their elements and the Fermi level at the valence edge of GaAs", "methods_and_checks": ["Plane-wave PAW DFT, with waves that fade out about a cutoff of 510 eV and end at 561, the one k-point (¼, ¼, ¼) and 0.01 eV of Gaussian smearing. The meta-GGA r²SCAN and the screened hybrid HSE06 each relaxed all the atoms, at a fixed lattice. Each cell is a periodic stack of 200 to 350 atoms or so, and a charge's images are corrected for in a model of layered dielectrics. Each charge has the lowest form that a search found near that site with the charge kept at the defect. Where a level lies outside the stack's gap, one of its charges is only metastable, and may lie several eV over a form that gives its carrier to the bands. A layer's band edges are calculated apart, in the same functional on a k-mesh, and lined up by the potential at its inner atoms. They are the bulk material's, and lack a thin layer's confinement, though a monolayer's are those of the lone sheet. A crystal's have r²SCAN's shift from spin–orbit coupling, which nothing else has, and a glass's lie in the tails of its bands. Against 10 measured levels of dangling bonds at Si and SiC under SiO₂, HSE06 was 0.58 eV off on average (28% of the gap). That failed our check, as it did no better between like cases than predicting no change. On Si its +1/0 levels were on average 0.31 eV too low (28%), and its 0/−1 levels 0.13 eV too high (12%). On SiC those of a C adatom over a second-layer C, which may not be the measured centre, were 2.01 eV too high (62%). Against 46 measured levels of main-group defects in bulk crystals, placed in the middle of such stacks' channels, HSE06 gave a value for 43, and was 0.13 eV off on average (7% of the gap). That missed our marks, but beat predicting no change between like cases. Against 24 measured levels of transition metals placed likewise, HSE06 was 0.18 eV off on average (13% of the gap). That passed our check. Against 9 measured levels in insulators, which are less surely assigned, HSE06 gave a value for 7, and was 0.54 eV off on average (8% of the insulator's calculated gap), mostly too low. That missed our marks, but beat predicting no change between like cases. Against 36 measured valence offsets at insulators, HSE06 was 0.73 eV off on average (36% of their size), mostly too low. That missed our marks, but beat predicting no change between like cases. HSE06's isotropic hyperfine couplings were a median of 22% from 9 measured ones. That missed our marks, but beat predicting no change between like cases. On Al₂O₃ on As-terminated GaAs(001): Its faces' As was allowed to bond to the film's metal but not to O, which sets a large dipole. Eight As atoms there are threefold. In HSE06 the film's bands, and probably its defects' levels with them, lie 1.0 eV lower against the channel than on a cation-terminated (001) face, and the barrier for electrons is 0.4 eV in place of 1.4. Measured barriers are nearer the latter."], "members": [{"member": "1.5 Å into the GaAs from interface 2, the lower As-terminated (001) face of GaAs under Al₂O₃ (at As1, which was bonded to two Ga, one Al and one As)", "note": "In HSE06 these atoms have left their sites in the clean stack, by up to 2.4 Å: in charge +2, Ga243 and Ga9; in charge +1 and 0, Ga243. The energies and levels of such a charge include that rearrangement. A cell of twice the area moves HSE06's energy of charge +2 by +0.17 eV, so the values aren't converged to better than that.", "HSE06": 0.91, "HISS": 0.82, "r²SCAN": 1.09}, {"member": "6.5 Å into the GaAs from interface 2, the lower As-terminated (001) face of GaAs under Al₂O₃ (at As34, which was bonded to four Ga)", "note": "In charge +1 the atoms ended in different forms in HSE06 and r²SCAN, so part of their difference is one of structure. A cell of twice the area moves HSE06's energy of charge +1 by +0.19 eV and 0 by +0.20 eV, so the values aren't converged to better than that.", "HSE06": 2.47, "HISS": 2.6, "r²SCAN": 2.84}, {"member": "9.4 Å into the GaAs from interface 2, the lower As-terminated (001) face of GaAs under Al₂O₃ (at As50, which was bonded to four Ga)", "note": "A cell of twice the area moves HSE06's energy of charge +2 by +0.28 eV, +1 by +0.24 eV, 0 by +0.23 eV and −1 by +0.16 eV, so the values aren't converged to better than that.", "HSE06": 2.55, "HISS": 2.65, "r²SCAN": 2.52}], "agreement": {"margin": 0.05, "all methods": {"on_each_member's_sign": {"agree": 3, "disagree": 0}, "on_each_pair's_order": {"agree": 2, "disagree": 1}}, "HISS against HSE06": {"on_each_member's_sign": {"agree": 3, "disagree": 0}, "on_each_pair's_order": {"agree": 2, "disagree": 0, "too_close_to_tell": 1}, "mean_difference": 0.0467, "mean_absolute_difference_as_percent_of_the_mean_size": 5.4, "mean_absolute_difference_in_changes_between_members_as_percent_of_their_mean_size": 13.4}, "r²SCAN against HSE06": {"on_each_member's_sign": {"agree": 3, "disagree": 0}, "on_each_pair's_order": {"agree": 2, "disagree": 1}, "mean_difference": 0.173, "mean_absolute_difference_as_percent_of_the_mean_size": 9.8, "mean_absolute_difference_in_changes_between_members_as_percent_of_their_mean_size": 24.4}}}, {"quantity": "the formation energy of charge 0, in eV, with atoms exchanged with their elements", "methods_and_checks": ["Plane-wave PAW DFT, with waves that fade out about a cutoff of 510 eV and end at 561, the one k-point (¼, ¼, ¼) and 0.01 eV of Gaussian smearing. The meta-GGA r²SCAN and the screened hybrid HSE06 each relaxed all the atoms, at a fixed lattice. Each cell is a periodic stack of 200 to 350 atoms or so, and a charge's images are corrected for in a model of layered dielectrics. Each charge has the lowest form that a search found near that site with the charge kept at the defect. Where a level lies outside the stack's gap, one of its charges is only metastable, and may lie several eV over a form that gives its carrier to the bands. A layer's band edges are calculated apart, in the same functional on a k-mesh, and lined up by the potential at its inner atoms. They are the bulk material's, and lack a thin layer's confinement, though a monolayer's are those of the lone sheet. A crystal's have r²SCAN's shift from spin–orbit coupling, which nothing else has, and a glass's lie in the tails of its bands. Against 10 measured levels of dangling bonds at Si and SiC under SiO₂, HSE06 was 0.58 eV off on average (28% of the gap). That failed our check, as it did no better between like cases than predicting no change. On Si its +1/0 levels were on average 0.31 eV too low (28%), and its 0/−1 levels 0.13 eV too high (12%). On SiC those of a C adatom over a second-layer C, which may not be the measured centre, were 2.01 eV too high (62%). Against 46 measured levels of main-group defects in bulk crystals, placed in the middle of such stacks' channels, HSE06 gave a value for 43, and was 0.13 eV off on average (7% of the gap). That missed our marks, but beat predicting no change between like cases. Against 24 measured levels of transition metals placed likewise, HSE06 was 0.18 eV off on average (13% of the gap). That passed our check. Against 9 measured levels in insulators, which are less surely assigned, HSE06 gave a value for 7, and was 0.54 eV off on average (8% of the insulator's calculated gap), mostly too low. That missed our marks, but beat predicting no change between like cases. Against 36 measured valence offsets at insulators, HSE06 was 0.73 eV off on average (36% of their size), mostly too low. That missed our marks, but beat predicting no change between like cases. HSE06's isotropic hyperfine couplings were a median of 22% from 9 measured ones. That missed our marks, but beat predicting no change between like cases. On Al₂O₃ on As-terminated GaAs(001): Its faces' As was allowed to bond to the film's metal but not to O, which sets a large dipole. Eight As atoms there are threefold. In HSE06 the film's bands, and probably its defects' levels with them, lie 1.0 eV lower against the channel than on a cation-terminated (001) face, and the barrier for electrons is 0.4 eV in place of 1.4. Measured barriers are nearer the latter."], "members": [{"member": "1.5 Å into the GaAs from interface 2, the lower As-terminated (001) face of GaAs under Al₂O₃ (at As1, which was bonded to two Ga, one Al and one As)", "note": "In HSE06 these atoms have left their sites in the clean stack, by up to 2.4 Å: in charge +2, Ga243 and Ga9; in charge +1 and 0, Ga243. The energies and levels of such a charge include that rearrangement. A cell of twice the area moves HSE06's energy of charge +2 by +0.17 eV, so the values aren't converged to better than that.", "HSE06": 1.15, "HISS": 1.18, "r²SCAN": 1.16}, {"member": "3.4 Å into the GaAs from interface 2, the lower As-terminated (001) face of GaAs under Al₂O₃ (at As20, which was bonded to four Ga)", "note": "A cell of twice the area moves HSE06's energy of charge 0 by +0.26 eV, so the values aren't converged to better than that.", "HSE06": 2.03, "HISS": 2.34, "r²SCAN": 1.93}, {"member": "6.5 Å into the GaAs from interface 2, the lower As-terminated (001) face of GaAs under Al₂O₃ (at As34, which was bonded to four Ga)", "note": "In charge +1 the atoms ended in different forms in HSE06 and r²SCAN, so part of their difference is one of structure. A cell of twice the area moves HSE06's energy of charge +1 by +0.19 eV and 0 by +0.20 eV, so the values aren't converged to better than that.", "HSE06": 2.43, "HISS": 2.68, "r²SCAN": 2.26}, {"member": "9.4 Å into the GaAs from interface 2, the lower As-terminated (001) face of GaAs under Al₂O₃ (at As50, which was bonded to four Ga)", "note": "A cell of twice the area moves HSE06's energy of charge +2 by +0.28 eV, +1 by +0.24 eV, 0 by +0.23 eV and −1 by +0.16 eV, so the values aren't converged to better than that.", "HSE06": 2.53, "HISS": 2.75, "r²SCAN": 2.34}], "agreement": {"margin": 0.05, "all methods": {"on_each_member's_sign": {"agree": 4, "disagree": 0}, "on_each_pair's_order": {"agree": 6, "disagree": 0}}, "HISS against HSE06": {"on_each_member's_sign": {"agree": 4, "disagree": 0}, "on_each_pair's_order": {"agree": 6, "disagree": 0}, "mean_difference": 0.203, "mean_absolute_difference_as_percent_of_the_mean_size": 10.0, "mean_absolute_difference_in_changes_between_members_as_percent_of_their_mean_size": 19.2}, "r²SCAN against HSE06": {"on_each_member's_sign": {"agree": 4, "disagree": 0}, "on_each_pair's_order": {"agree": 6, "disagree": 0}, "mean_difference": -0.113, "mean_absolute_difference_as_percent_of_the_mean_size": 5.8, "mean_absolute_difference_in_changes_between_members_as_percent_of_their_mean_size": 14.8}}}, {"quantity": "the formation energy of charge −1, in eV, with atoms exchanged with their elements and the Fermi level at the valence edge of GaAs", "methods_and_checks": ["Plane-wave PAW DFT, with waves that fade out about a cutoff of 510 eV and end at 561, the one k-point (¼, ¼, ¼) and 0.01 eV of Gaussian smearing. The meta-GGA r²SCAN and the screened hybrid HSE06 each relaxed all the atoms, at a fixed lattice. Each cell is a periodic stack of 200 to 350 atoms or so, and a charge's images are corrected for in a model of layered dielectrics. Each charge has the lowest form that a search found near that site with the charge kept at the defect. Where a level lies outside the stack's gap, one of its charges is only metastable, and may lie several eV over a form that gives its carrier to the bands. A layer's band edges are calculated apart, in the same functional on a k-mesh, and lined up by the potential at its inner atoms. They are the bulk material's, and lack a thin layer's confinement, though a monolayer's are those of the lone sheet. A crystal's have r²SCAN's shift from spin–orbit coupling, which nothing else has, and a glass's lie in the tails of its bands. Against 10 measured levels of dangling bonds at Si and SiC under SiO₂, HSE06 was 0.58 eV off on average (28% of the gap). That failed our check, as it did no better between like cases than predicting no change. On Si its +1/0 levels were on average 0.31 eV too low (28%), and its 0/−1 levels 0.13 eV too high (12%). On SiC those of a C adatom over a second-layer C, which may not be the measured centre, were 2.01 eV too high (62%). Against 46 measured levels of main-group defects in bulk crystals, placed in the middle of such stacks' channels, HSE06 gave a value for 43, and was 0.13 eV off on average (7% of the gap). That missed our marks, but beat predicting no change between like cases. Against 24 measured levels of transition metals placed likewise, HSE06 was 0.18 eV off on average (13% of the gap). That passed our check. Against 9 measured levels in insulators, which are less surely assigned, HSE06 gave a value for 7, and was 0.54 eV off on average (8% of the insulator's calculated gap), mostly too low. That missed our marks, but beat predicting no change between like cases. Against 36 measured valence offsets at insulators, HSE06 was 0.73 eV off on average (36% of their size), mostly too low. That missed our marks, but beat predicting no change between like cases. HSE06's isotropic hyperfine couplings were a median of 22% from 9 measured ones. That missed our marks, but beat predicting no change between like cases. On Al₂O₃ on As-terminated GaAs(001): Its faces' As was allowed to bond to the film's metal but not to O, which sets a large dipole. Eight As atoms there are threefold. In HSE06 the film's bands, and probably its defects' levels with them, lie 1.0 eV lower against the channel than on a cation-terminated (001) face, and the barrier for electrons is 0.4 eV in place of 1.4. Measured barriers are nearer the latter."], "members": [{"member": "1.5 Å into the GaAs from interface 2, the lower As-terminated (001) face of GaAs under Al₂O₃ (at As1, which was bonded to two Ga, one Al and one As)", "note": "In HSE06 these atoms have left their sites in the clean stack, by up to 2.4 Å: in charge +2, Ga243 and Ga9; in charge +1 and 0, Ga243. The energies and levels of such a charge include that rearrangement. A cell of twice the area moves HSE06's energy of charge +2 by +0.17 eV, so the values aren't converged to better than that.", "HSE06": 1.84, "HISS": 2.01, "r²SCAN": 1.51}, {"member": "3.4 Å into the GaAs from interface 2, the lower As-terminated (001) face of GaAs under Al₂O₃ (at As20, which was bonded to four Ga)", "note": "A cell of twice the area moves HSE06's energy of charge 0 by +0.26 eV, so the values aren't converged to better than that.", "HSE06": 2.54, "HISS": 2.96, "r²SCAN": 2.18}, {"member": "6.5 Å into the GaAs from interface 2, the lower As-terminated (001) face of GaAs under Al₂O₃ (at As34, which was bonded to four Ga)", "note": "In charge +1 the atoms ended in different forms in HSE06 and r²SCAN, so part of their difference is one of structure. A cell of twice the area moves HSE06's energy of charge +1 by +0.19 eV and 0 by +0.20 eV, so the values aren't converged to better than that.", "HSE06": 2.89, "HISS": 3.27, "r²SCAN": 2.48}, {"member": "9.4 Å into the GaAs from interface 2, the lower As-terminated (001) face of GaAs under Al₂O₃ (at As50, which was bonded to four Ga)", "note": "A cell of twice the area moves HSE06's energy of charge +2 by +0.28 eV, +1 by +0.24 eV, 0 by +0.23 eV and −1 by +0.16 eV, so the values aren't converged to better than that.", "HSE06": 2.93, "HISS": 3.32, "r²SCAN": 2.51}], "agreement": {"margin": 0.05, "all methods": {"on_each_member's_sign": {"agree": 4, "disagree": 0}, "on_each_pair's_order": {"agree": 5, "disagree": 0, "too_close_to_tell": 1}}, "HISS against HSE06": {"on_each_member's_sign": {"agree": 4, "disagree": 0}, "on_each_pair's_order": {"agree": 5, "disagree": 0, "too_close_to_tell": 1}, "mean_difference": 0.34, "mean_absolute_difference_as_percent_of_the_mean_size": 13.3, "mean_absolute_difference_in_changes_between_members_as_percent_of_their_mean_size": 21.0}, "r²SCAN against HSE06": {"on_each_member's_sign": {"agree": 4, "disagree": 0}, "on_each_pair's_order": {"agree": 5, "disagree": 0, "too_close_to_tell": 1}, "mean_difference": -0.38, "mean_absolute_difference_as_percent_of_the_mean_size": 14.9, "mean_absolute_difference_in_changes_between_members_as_percent_of_their_mean_size": 8.8}}}, {"quantity": "the formation energy of charge −2, in eV, with atoms exchanged with their elements and the Fermi level at the valence edge of GaAs", "methods_and_checks": ["Plane-wave PAW DFT, with waves that fade out about a cutoff of 510 eV and end at 561, the one k-point (¼, ¼, ¼) and 0.01 eV of Gaussian smearing. The meta-GGA r²SCAN and the screened hybrid HSE06 each relaxed all the atoms, at a fixed lattice. Each cell is a periodic stack of 200 to 350 atoms or so, and a charge's images are corrected for in a model of layered dielectrics. Each charge has the lowest form that a search found near that site with the charge kept at the defect. Where a level lies outside the stack's gap, one of its charges is only metastable, and may lie several eV over a form that gives its carrier to the bands. A layer's band edges are calculated apart, in the same functional on a k-mesh, and lined up by the potential at its inner atoms. They are the bulk material's, and lack a thin layer's confinement, though a monolayer's are those of the lone sheet. A crystal's have r²SCAN's shift from spin–orbit coupling, which nothing else has, and a glass's lie in the tails of its bands. Against 10 measured levels of dangling bonds at Si and SiC under SiO₂, HSE06 was 0.58 eV off on average (28% of the gap). That failed our check, as it did no better between like cases than predicting no change. On Si its +1/0 levels were on average 0.31 eV too low (28%), and its 0/−1 levels 0.13 eV too high (12%). On SiC those of a C adatom over a second-layer C, which may not be the measured centre, were 2.01 eV too high (62%). Against 46 measured levels of main-group defects in bulk crystals, placed in the middle of such stacks' channels, HSE06 gave a value for 43, and was 0.13 eV off on average (7% of the gap). That missed our marks, but beat predicting no change between like cases. Against 24 measured levels of transition metals placed likewise, HSE06 was 0.18 eV off on average (13% of the gap). That passed our check. Against 9 measured levels in insulators, which are less surely assigned, HSE06 gave a value for 7, and was 0.54 eV off on average (8% of the insulator's calculated gap), mostly too low. That missed our marks, but beat predicting no change between like cases. Against 36 measured valence offsets at insulators, HSE06 was 0.73 eV off on average (36% of their size), mostly too low. That missed our marks, but beat predicting no change between like cases. HSE06's isotropic hyperfine couplings were a median of 22% from 9 measured ones. That missed our marks, but beat predicting no change between like cases. On Al₂O₃ on As-terminated GaAs(001): Its faces' As was allowed to bond to the film's metal but not to O, which sets a large dipole. Eight As atoms there are threefold. In HSE06 the film's bands, and probably its defects' levels with them, lie 1.0 eV lower against the channel than on a cation-terminated (001) face, and the barrier for electrons is 0.4 eV in place of 1.4. Measured barriers are nearer the latter."], "members": [{"member": "1.5 Å into the GaAs from interface 2, the lower As-terminated (001) face of GaAs under Al₂O₃ (at As1, which was bonded to two Ga, one Al and one As)", "note": "In HSE06 these atoms have left their sites in the clean stack, by up to 2.4 Å: in charge +2, Ga243 and Ga9; in charge +1 and 0, Ga243. The energies and levels of such a charge include that rearrangement. A cell of twice the area moves HSE06's energy of charge +2 by +0.17 eV, so the values aren't converged to better than that.", "HSE06": 2.71, "HISS": 3.05, "r²SCAN": 2.17}, {"member": "3.4 Å into the GaAs from interface 2, the lower As-terminated (001) face of GaAs under Al₂O₃ (at As20, which was bonded to four Ga)", "note": "A cell of twice the area moves HSE06's energy of charge 0 by +0.26 eV, so the values aren't converged to better than that.", "HSE06": 3.36, "HISS": 3.95, "r²SCAN": 2.77}, {"member": "6.5 Å into the GaAs from interface 2, the lower As-terminated (001) face of GaAs under Al₂O₃ (at As34, which was bonded to four Ga)", "note": "In charge +1 the atoms ended in different forms in HSE06 and r²SCAN, so part of their difference is one of structure. A cell of twice the area moves HSE06's energy of charge +1 by +0.19 eV and 0 by +0.20 eV, so the values aren't converged to better than that.", "HSE06": 3.69, "HISS": 4.23, "r²SCAN": 3.06}, {"member": "9.4 Å into the GaAs from interface 2, the lower As-terminated (001) face of GaAs under Al₂O₃ (at As50, which was bonded to four Ga)", "note": "A cell of twice the area moves HSE06's energy of charge +2 by +0.28 eV, +1 by +0.24 eV, 0 by +0.23 eV and −1 by +0.16 eV, so the values aren't converged to better than that.", "HSE06": 3.67, "HISS": 4.21, "r²SCAN": 3.03}], "agreement": {"margin": 0.05, "all methods": {"on_each_member's_sign": {"agree": 4, "disagree": 0}, "on_each_pair's_order": {"agree": 5, "disagree": 0, "too_close_to_tell": 1}}, "HISS against HSE06": {"on_each_member's_sign": {"agree": 4, "disagree": 0}, "on_each_pair's_order": {"agree": 5, "disagree": 0, "too_close_to_tell": 1}, "mean_difference": 0.503, "mean_absolute_difference_as_percent_of_the_mean_size": 15.0, "mean_absolute_difference_in_changes_between_members_as_percent_of_their_mean_size": 23.1}, "r²SCAN against HSE06": {"on_each_member's_sign": {"agree": 4, "disagree": 0}, "on_each_pair's_order": {"agree": 5, "disagree": 0, "too_close_to_tell": 1}, "mean_difference": -0.6, "mean_absolute_difference_as_percent_of_the_mean_size": 17.9, "mean_absolute_difference_in_changes_between_members_as_percent_of_their_mean_size": 10.5}}}]}